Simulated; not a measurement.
{"material": "amorphous Sb₃₂Ge₁₃Te₅₅", "nominal_atomic_percent": {"Ge": 13.0, "Sb": 32.0, "Te": 55.0}, "how_its_cells_were_made": "A learned potential (a NEP) cooled 6 melts of about 100 atoms (starting temperature 1200 K) at 0.7 to 6.3 K/ps, under 0.3 GPa, and another, PET-MAD, annealed them. VASP, in r²SCAN+rVV10 without spin, then relaxed each glass's atoms and volume at 0 K. The melts were cooled under a load, which was chosen to bring six trial glasses near their measured densities. So fast a quench leaves more disorder than a real glass has, and the composition may really crystallise or unmix.", "cells": 6, "density": {"method": "The volume that VASP's r²SCAN+rVV10 gave after the learned potential's quench.", "known_error": "It was about 4% under the measured density in 32 chalcogenide glasses and films.", "g_per_cm3": 5.77}, "thermal_conductivity": {"method": "Calculated by the harmonic theory of Allen and Feldman, in r²SCAN+rVV10 without spin, by our plane-wave PAW DFT code. That relaxed each cell's atoms again at its volume, to 0.003 eV/Å, and found its force constants by perturbation theory, at 300 eV and Γ. They were interpolated to 4×4×4 wavevectors, with the long-ranged forces of the Born charges. Those forces are left out in cells 1, 2, 3 and 4, and the levels there are smeared by 0.05 eV. A mode's diffusivity sums its couplings to the others by the heat flux, and we gave that sum's delta function a Gaussian's standard deviation of 0.27 to 0.29 meV, which is four spacings of the lower half of the modes. The modes have Bose–Einstein statistics, and the structure is frozen at every temperature. Anharmonicity, the long free paths of sound waves, any electrons' heat and a film's interfaces are left out.", "known_error": "It usually reads low, and it failed its check on changes. For about 35 chalcogenide glasses and films at room temperature, it gave a median of about 0.75 of the measured value, and 0.6 to 1.15 for eight in ten. Most bulk selenides read about 0.7, as did Ge₂Sb₂Te₅, the best-measured film, while one laboratory's films and two Te-rich glasses mostly read high. It followed the changes among bulk Ge–Ga–Se glasses, but among like tellurides it did worse than assuming none. Other temperatures are unchecked, and many such glasses soften or crystallise below 600 K.", "numerical_tests": "In tests on about ten chalcogenide cells, another k-point moved the value at 300 K by up to 4%, and the recommended 500 eV by about 1% at most. Leaving out the Born charges' forces lowered it by 2 to 6%. VASP's force constants, with our own sum, gave 7% more in one cell. Twice the atoms moved GeSe₂'s by −1 ± 3%.", "at_300_k_w_per_m_k": 0.155, "its_standard_error_over_the_cells": 0.004, "by_cell_at_300_k_w_per_m_k": {"1": 0.166, "2": 0.156, "3": 0.151, "4": 0.153, "5": 0.142, "6": 0.164}, "thermal_diffusivity_at_300_k_mm2_per_s": 0.131, "by_temperature_w_per_m_k": {"100 K": 0.145, "150 K": 0.151, "200 K": 0.154, "250 K": 0.155, "300 K": 0.155, "400 K": 0.156, "500 K": 0.156, "600 K": 0.156}, "notes_on_the_results": {"cautions": ["Cell 3: It had an imaginary mode of 3.4 cm⁻¹ at Γ, and was pushed along that and relaxed again.", "Cell 3: Its response to a field was very uneven, or off by over 10% by the program's estimate, so it was run again without the field.", "Cell 4: Its response to a field was very uneven, or off by over 10% by the program's estimate, so it was run again without the field."]}}, "minimum_thermal_conductivity": {"method": "Cahill and Pohl's formula, for comparison, with the speeds of sound from Voigt's averages of VASP's r²SCAN+rVV10 elastic constants. For those a learned potential proposed how the ions follow a strain.", "known_error": "It reads high. For about 35 chalcogenides, the value at 300 K was a median 1.3 times the measured one, and 1.1 to 2.1 for eight in ten. Such cells' Young's moduli average about 14% under the measured ones, so the speeds are probably a little low.", "longitudinal_and_transverse_speeds_km_per_s": [2.27, 1.2], "at_300_k_w_per_m_k": 0.24, "at_high_temperature_w_per_m_k": 0.25}, "thermodynamics": {"method": "Our harmonic sums over the same r²SCAN+rVV10 modes of our DFT code, at constant volume.", "known_error": "They weren't checked against measurements. They leave out anharmonicity, expansion, the glass transition and the configurational entropy.", "heat_capacity_j_per_g_k": {"100 K": 0.175, "150 K": 0.193, "200 K": 0.2, "250 K": 0.204, "300 K": 0.206, "400 K": 0.208, "500 K": 0.209, "600 K": 0.209}, "vibrational_entropy_at_300_k_j_per_k_and_mole_of_atoms": 49.2, "zero_point_energy_mev_per_atom": 17.9}, "vibrations": {"method": "Our sums over the same harmonic r²SCAN+rVV10 modes and Allen–Feldman diffusivities of our DFT code, with the cells pooled. A participation ratio is 1 where all atoms share a mode's energy equally.", "known_error": "They weren't checked against measurements. In four cells of various glasses, VASP's wavenumbers agreed within about 5 cm⁻¹ (root mean square). So small a cell describes the lowest band poorly, and overstates a localised mode's participation ratio.", "columns": ["per cent of the modes", "their mean diffusivity in mm²/s", "per cent of the conductivity at 300 K", "their mean participation ratio at Γ", "per cent of the infrared intensity at Γ, by the Born charges of cells 5 and 6"], "by_wavenumber_per_cm": {"0 to 20": [3.2, 0.484, 12.2, 0.43, 0.8], "20 to 40": [12.1, 0.279, 26.3, 0.5, 5.1], "40 to 60": [16.8, 0.195, 25.5, 0.51, 8.7], "60 to 80": [15.7, 0.138, 16.7, 0.46, 11.8], "80 to 100": [9.7, 0.083, 6.2, 0.3, 10.4], "100 to 120": [6.6, 0.052, 2.6, 0.17, 21.1], "120 to 140": [9.0, 0.056, 3.8, 0.24, 15.8], "140 to 160": [12.8, 0.05, 4.8, 0.26, 15.0], "160 to 180": [8.1, 0.028, 1.7, 0.16, 5.8], "180 to 200": [1.9, 0.004, 0.1, 0.03, 2.1], "200 to 220": [2.2, 0.001, 0.0, 0.03, 2.2], "220 to 240": [1.4, 0.002, 0.0, 0.03, 1.2], "240 to 260": [0.2, 0.0, 0.0, 0.02, 0.0], "260 to 280": [0.1, 0.0, 0.0, 0.02, 0.1]}}, "notes_on_the_results": {"remarks": ["5 of the 6 melts showed Bragg peaks at first, and ended amorphous only when cooled again, faster."]}, "run_times": ["r²SCAN+rVV10 relaxation, perturbation theory and Allen–Feldman sums in our DFT code, 4 runs (100 atoms): 2,569 to 3,007 s each on 16 vCPUs (AMD EPYC).", "r²SCAN+rVV10 relaxation, perturbation theory with a field and Allen–Feldman sums in our DFT code, 4 runs (100 atoms): 3,004 to 5,953 s each on 16 vCPUs (AMD EPYC)."]}